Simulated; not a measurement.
{"formula": "C15H13NO", "space_group": "Cc", "property": "effective masses", "method": {"name": "r²SCAN+rVV10 without spin–orbit coupling or phonons, as the bare bands' conductivity masses, averaged over each edge's carriers at 300 K", "program": "The DFT code and BoltzTraP2 26.3.1"}, "notes": ["A carrier's mass is the harmonic mean over directions.", "The distance to the next band is the least at one k-point, among the states within 0.1 eV of the edge.", "Values are capped at 50 mₑ. A heavier mass is only rough, and the interpolation's noise can make it far too light.", "Coordinates of k are in the reciprocal axes of the conventional cell.", "The remaining notes are on the crystal's structure and ground state.", "In a crystal of molecules, the gap in r²SCAN+rVV10 was typically 35 to 45% narrower than by G₀W₀ in our tests."], "values": {"electron_mass_mₑ": 3.0, "electron_masses_by_direction_mₑ": {"along b": 1.8, "at 6° from c": 2.8, "at 6° from the normal to the bc plane": 12}, "electron_density_of_states_mass_mₑ": 4.2, "effective_density_of_conduction_states_at_300_K_per_cm3": 2.2e+20, "conduction_bottom_at": "zone-boundary point k = (1, 0, 0)", "distance_to_the_next_conduction_band_eV": 0.0, "hole_mass_mₑ": 3.6, "hole_masses_by_direction_mₑ": {"along b": 2.0, "along a": 2.9, "normal to the ab plane": "over 50"}, "hole_density_of_states_mass_mₑ": 5.4, "effective_density_of_valence_states_at_300_K_per_cm3": 3.1e+20, "valence_top_at": "zone-boundary point k = (0.5, 0.5, −0.5)", "distance_to_the_next_valence_band_eV": 0.0}, "structure": {"cell": {"a": 16.596, "b": 4.801, "c": 15.175, "beta": 117.58}, "sites": [["C", "4a", 0, 0.0179, 0], ["C", "4a", 0.0157, 0.312, 0.6189], ["C", "4a", 0.0253, 0.1712, 0.9396], ["C", "4a", 0.0458, 0.4793, 0.1907], ["C", "4a", 0.0583, 0.1884, 0.5633], ["C", "4a", 0.1084, 0.1134, 0.9411], ["C", "4a", 0.1408, 0.2479, 0.5644], ["C", "4a", 0.165, 0.0961, 0.5022], ["C", "4a", 0.2483, 0.0599, 0.8165], ["C", "4a", 0.2981, 0.087, 0.269], ["C", "4a", 0.3744, 0.2303, 0.1285], ["C", "4a", 0.4047, 0.0191, 0.2004], ["C", "4a", 0.4144, 0.4679, 0.5109], ["C", "4a", 0.4304, 0.3133, 0.0884], ["C", "4a", 0.49, 0.1046, 0.7313], ["H", "4a", 0.1117, 0.3835, 0.214], ["H", "4a", 0.1286, 0.2339, 0.8941], ["H", "4a", 0.1847, 0.4104, 0.6122], ["H", "4a", 0.1808, 0.0306, 0.2895], ["H", "4a", 0.2289, 0.1405, 0.5018], ["H", "4a", 0.2851, -0.0227, 0.3967], ["H", "4a", 0.2427, 0.2832, 0.8028], ["H", "4a", 0.308, 0.3225, 0.1047], ["H", "4a", 0.3504, 0.2853, 0.7562], ["H", "4a", 0.354, 0.4901, 0.9403], ["H", "4a", 0.4044, 0.2617, 0.5352], ["H", "4a", 0.4823, 0.1645, 0.3923], ["H", "4a", 0.5118, 0.2664, 0.7876], ["O", "4a", 0.2938, 0.3425, 0.2583], ["N", "4a", 0.3501, 0.0772, 0.743]], "relaxed_in": "r²SCAN+rVV10", "starting_structure": "a measured one from the Crystallography Open Database"}, "ground_state": {"method": "r²SCAN+rVV10", "program": "dft", "energy_above_hull_meV_per_atom": 137, "magnetic_order": "none"}, "notes_on_the_results": {"notes": ["Holes, whose edge lies at the zone-boundary point k = (0.5, 0.5, −0.5): 2.01 mₑ along b, 2.93 along a and 440 normal to the ab plane, with a harmonic mean of 3.57. Their density-of-states mass, with all bands and valleys, is 5.40 mₑ. At the edge's own wavevector, the next band lies 0.13 eV lower. Among the states within 0.1 eV of the edge, that vertical distance falls to zero.", "The remaining notes are on the crystal's structure and ground state.", "Its volume ends 8% smaller than in the measured structure from which it began. The calculation leaves out thermal and zero-point expansion."], "on_the_method": {"known_error": "We have no test on crystals of molecules or on bands as narrow as its electrons' and holes', whose masses depend strongly on the functional, and whose real carriers often hop as small polarons."}}, "run_times": {"this_property": ["r²SCAN+rVV10 single point with band energies, 7 runs (60 atoms, 20 k-points): from 16 s (bands at 1 k-point) to 3.1 min (bands at 320 k-points) on 16 vCPUs (Intel Xeon), summing to 13 min.", "BoltzTraP2, band interpolation and Boltzmann transport (60 atoms, 4 bands, 579 irreducible k-points): 12 s on 4 vCPUs (Intel Xeon).", "Together these used 3.4 vCPU-hours."]}}